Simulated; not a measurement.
{"formula": "KTaOBr4", "space_group": "C2", "property": "orbital make-up of the electronic states", "method": {"name": "r²SCAN+rVV10, with Löwdin's projections of the states", "program": "our DFT code", "known_error": "In our tests on 61 crystals, our DFT code and VASP agreed within 0.05 eV on a centre and 1 point on a share nine times in ten, but another choice of orbitals often changes a share by 10 to 60% of itself, and typically moves a centre by 0.1 eV, or by 0.3 for an early metal's d and 0.7 for a metal's p."}, "notes": ["Our DFT code projects the states on free atoms' orbitals, made orthogonal by Löwdin's method, and our own script averages over energy, so counts and shares are approximate.", "A shell's centre is the mean energy of the middle 80% of its filled states, over all its element's atoms, and its marks are the means around their 10% and 90% points. Its count includes its share of the bonds, so a formally empty shell has one too.", "What a shell has below the lowest energy that is counted, as in the 2s bands of N, O and F, is left out, so its count can be short.", "Energies are from the valence-band top, and states are counted down to −12 eV, or −17 for K 3p. A shell may have gaps between its marks, so its centre is a mean and needn't be a level. Weight in a distant band can pull a mark far out, and the centre too.", "The shares of the highest filled and the lowest empty state are means over any states that are degenerate with them. Those within 0.3 eV can differ, since a flatter band nearby can outweigh that state.", "The rest of the states lies in shells that aren't named, such as most elements' outer s, or in no orbital, as between the atoms. Most metals' empty p shells aren't projected on, so their neighbours' counts and shares take in part of that weight.", "These states are calculated without spin–orbit coupling, which would split Br 4p and Ta 5d.", "The remaining notes are on the crystal's structure and ground state.", "The gap of a halide in r²SCAN+rVV10 is typically 25 to 35% too narrow, by our tests.", "With spin–orbit coupling a gap in r²SCAN+rVV10 is usually too narrow, so it needn't be nearer the real one than the gap without."], "structure": {"cell": {"a": 13.283, "b": 3.901, "c": 7.558, "beta": 107.04}, "sites": [["K", "2a", 0, 0, 0], ["Ta", "2b", 0, 0.535, 0.5], ["O", "2b", 0, 0.0052, 0.5], ["Br", "4c", 0.1403, 0.4974, 0.3332], ["Br", "4c", 0.1439, 0.498, 0.8092]], "relaxed_in": "r²SCAN+rVV10", "starting_structure": "a calculated one, made by putting other elements into a structure from the Materials Project or the Crystallography Open Database and relaxing it with the learned potential PET-OMat"}, "values": {"filled_shells": {"K 3p": {"electrons_per_atom": 6.0, "centre_eV": -11.93, "lower_mark_eV": -12.0, "upper_mark_eV": -11.9}, "Ta 5d": {"electrons_per_atom": 2.7, "centre_eV": -3.08, "lower_mark_eV": -4.6, "upper_mark_eV": -1.4}, "O 2p": {"electrons_per_atom": 4.8, "centre_eV": -3.13, "lower_mark_eV": -5.3, "upper_mark_eV": -0.8}, "Br 4p": {"electrons_per_atom": 5.4, "centre_eV": -1.36, "lower_mark_eV": -3.2, "upper_mark_eV": -0.3}}, "shares_within_0.3_eV_of_the_valence_band_top_percent": {"Br 4p": 95, "O 2p": 3, "Ta 5d": 1, "the rest": 1}, "shares_within_0.3_eV_of_the_conduction_band_bottom_percent": {"Ta 5d": 73, "Br 4p": 22, "the rest": 5}, "shares_of_the_highest_filled_state_percent": {"Br 4p": 99}, "shares_of_the_lowest_empty_state_percent": {"Ta 5d": 72, "Br 4p": 16, "the rest": 12}}, "ground_state": {"method": "r²SCAN+rVV10", "program": "our DFT code", "energy_above_hull_meV_per_atom": 0, "magnetic_order": "none"}, "notes_on_the_results": {"notes": ["The highest energy at which K 3p holds most of the states is −11.82 eV, and the next band begins 5.45 eV above that."]}, "run_times": {"this_property": ["Our DFT code, r²SCAN+rVV10 single point with density of states (7 atoms, 196 k-points, 1,800-point k-mesh for the density of states): 31 s on 16 vCPUs (AMD EPYC)."]}}